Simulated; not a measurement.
{"formula": "RuSi", "space_group": "P2_13", "property": "spin–orbit splittings at the band edges", "method": {"name": "r²SCAN with spin–orbit coupling", "program": "dft", "known_error": "In our tests on 11 semiconductors with no atom heavier than tellurium, r²SCAN's split-off energies were typically 5% under the measured ones (in Carrier and Wei, arXiv:cond-mat/0403409), while its gaps are usually too narrow, and its spin splittings have had only one test against measurement (Sakano et al., arXiv:1205.3005)."}, "notes": ["The bands, and so the gap, were made self-consistent with spin–orbit coupling, with no atom moved.", "Coordinates of k are in the reciprocal axes of the conventional cell.", "The remaining notes are on the crystal's structure and ground state.", "In an intermetallic compound, boride, carbide or silicide of a transition metal, the gap in r²SCAN can be too wide as well as too narrow."], "structure": {"cell": {"a": 4.705}, "sites": [["Ru", "4a", 0.1205, 0.1205, 0.1205], ["Si", "4a", 0.4123, 0.4123, 0.4123]], "relaxed_in": "r²SCAN", "starting_structure": "a calculated one from the Materials Project"}, "values": {"r²SCAN_gap_without_the_coupling_eV": 0.3, "r²SCAN_gap_with_the_coupling_eV": 0.22, "valence_top_at": "near k = (0.23, 0, 0)", "conduction_bottom_at": "near k = (0.33, 0, 0.19)", "valence_spin_splitting_meV": 87, "conduction_spin_splitting_meV": 59}, "measured": ["The measured band gap is 0.26 eV, at an unstated temperature, from transport properties, taken here to be of the form with space group P2_13 (Hohl et al., Journal of Alloys and Compounds, 1998).", "A measured gap includes the effects of vibrations and of spin–orbit coupling, which usually narrow it, and an optical one is lower again by the exciton's binding. Where the gap is indirect, a value that isn't said to be direct or indirect may be the lowest direct gap.", "Measured: band gap 0.31 eV (activated resistivity)."], "ground_state": {"method": "r²SCAN", "program": "dft", "energy_above_hull_meV_per_atom": 0, "magnetic_order": "none"}, "notes_on_the_results": {"notes": ["Without the coupling, neither edge is a threefold level that lies clear of the other bands, so no split-off energy is given.", "Spins at the valence edge: the band's two branches lie 87 meV apart. The edge is a valley away from the k-points at which time reversal makes them meet, so it has no Rashba coefficient. Of such points the band comes nearest to the edge at X, 158 meV lower, near which its branches part by 2αk, with α of 0.60 eV Å along [1 0 0] and next to nothing across it.", "Spins at the conduction edge: the band's two branches lie 59 meV apart. The edge is a valley away from the k-points at which time reversal makes them meet, so it has no Rashba coefficient. Of such points the band comes nearest to the edge at X, 65 meV higher, near which its branches part by 2αk, with α of 0.77 eV Å along [1 0 0] and next to nothing across it."]}, "run_times": {"this_property": ["r²SCAN+SOC single point with band energies (8 atoms, 128 k-points, with a search for the band edges): 31 s on 16 vCPUs (AMD EPYC)."]}}